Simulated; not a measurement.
{"formula": "Fe7Ir", "space_group": "P4/mmm", "property": "optical response and colour of a metal", "method": {"name": "r²SCAN", "program": "dft", "known_error": "In our tests on 21 metals, its reflectance near 633 nm missed the measured one by 4 percentage points in the median, but by 19 to 28 in copper, TiN and AuAl₂, and in an earlier test by 38 in VN."}, "notes": ["The spectrum is that of independent particles, without local fields or spin–orbit coupling. The free electrons' damping isn't calculated, but taken as 0.1 eV. The transitions between bands are smeared by 0.1 eV, and their lifetimes, which would smooth peaks and dips, are left out.", "A reflectance is a flat surface's at normal incidence, and the colour is that of its mirror reflection in daylight. They and ε are means over polarisations. The film is free-standing and has that mean ε, and the sunlight is AM1.5G. The sphere is far smaller than the wavelength, and a value for a range is a mean over photon energy. The dip is the lowest clear local minimum from 390 to 750 nm, and its place is only rough.", "These are the figures of the magnetic order that is given, and can change much with that order. The plasma energy and colour can be far off if the moments are false.", "The lowest plasmon is taken as the first energy at which ε₁ rises through zero with an ε₂ under 2, or under 5 if that zero is sharp. The strongest peak of energy loss can lie far higher. Over 8 eV ε₁ often grazes zero, so the plasmon can be many eV wide, and another zero could have counted. Its energy hasn't been tested against measurement.", "The remaining notes are on the crystal's structure and ground state.", "The magnetic orders were compared without spin–orbit coupling, which is strong on Ir, and can change which is lowest.", "r²SCAN can give a metal moments that are too large, or that the real one lacks, and can choose the wrong order."], "structure": {"cell": {"a": 4.107, "c": 5.793}, "sites": [["Fe", "1a", 0, 0, 0], ["Fe", "1b", 0, 0, 0.5], ["Fe", "1c", 0.5, 0.5, 0], ["Fe", "4i", 0, 0.5, 0.2444], ["Ir", "1d", 0.5, 0.5, 0.5]], "relaxed_in": "r²SCAN", "starting_structure": "a calculated one from the Open Quantum Materials Database"}, "values": {"unscreened_plasma_energy_of_free_electrons_eV": 5.15, "least_unscreened_plasma_energy_over_polarisations_eV": 5.06, "polarisation_of_plasmon_and_onset": "none, as they are those of the mean ε", "lowest_plasmon_eV": 16.13, "interband_onset_eV": null, "reflectance_percent": {"450 nm": 50, "550 nm": 55, "633 nm": 57, "650 nm": 57}, "permittivity_at_633_nm": {"ε1": -2.2, "ε2": 21}, "dip_in_reflectance": {"wavelength_nm": 420, "reflectance_percent": 49}, "interband_ε2": {"0.5 eV": 57, "0.75 eV": 41, "1 eV": 34, "1.25 eV": 31, "1.5 eV": 27, "2 eV": 21, "3 eV": 16, "5 eV": 6.5}, "plasmonic_quality_−ε1/ε2_at_633_nm": 0.1, "colour_CIELAB": {"L*": 79, "a*": 0, "b*": 5, "C*": 5}, "sunlight_absorbed_by_an_opaque_piece_percent": 39, "daylight_through_a_10_nm_film_percent": 22, "width_of_hyperbolic_range_eV": 0.0, "absorption_of_a_small_sphere_in_water_um2_per_um3": {"400 to 700 nm": 14, "700 to 1350 nm": 4.9}, "mean_interband_ε2_from_800_to_2500_nm": 37}, "ground_state": {"method": "r²SCAN", "program": "dft", "energy_above_hull_meV_per_atom": 0, "magnetic_order": "ferromagnetic"}, "notes_on_the_results": {"notes": ["The free electrons' plasma energy is 5.15 eV (5.1 across c and 5.3 along c). The mean ε₁ first rises through zero at 2.75 eV, but with an ε₂ of 16 that is too damped to count as a plasmon. The lowest zero that is sharp, or has little loss, is the plasmon at 16.13 eV.", "Up to 8 eV, the mean ε₂ of the transitions between bands has a local peak of 21 at 3.6 eV. It is already over 1 at 0.3 eV, the lowest energy that is looked at, so no onset is given. A clear window, in which it stays under 1 just above the plasmon, is looked for only where the plasmon lies under 5 eV.", "The absorption of a small sphere of it in water has no strong, clear peak between 0.5 and 5 eV, but rises to 81 μm² per μm³ by 5 eV. The sphere's plasmon needs ε₁ near −3.5 and a small ε₂.", "From 2.74 eV to 2.80 eV, ε₁ is negative for one polarisation and positive for another. But to count as hyperbolic it has to be larger in size than ε₂ in both, and no such range is 0.05 eV wide. Within that stretch it comes nearest at 2.76 eV, where ε is 0.16 + 16i across c and −0.20 + 16i along c."]}, "run_times": {"this_property": ["r²SCAN single point with independent-particle optics (8 atoms, 864 k-points, 72 empty bands, spin-polarised): 39 min on 4 vCPUs (AMD EPYC)."]}}